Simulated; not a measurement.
{"formula": "Na2Sr3PaSe6", "space_group": "C2/m", "property": "refractive index and optical absorption", "method": {"name": "r²SCAN+rVV10 by independent particles, moved to HSE06's gap, without excitons, local fields, phonons or spin–orbit coupling", "program": "dft", "known_error": "We have no test on magnets, and in our tests on 54 other crystals with direct gaps over 1.2 eV, it missed the refractive index measured below the gap by 3% on average."}, "notes": ["Spin–orbit coupling, which is left out, splits a partly filled f shell, and may change the gap and this spectrum markedly.", "The onsets share the error of HSE06's gap. We have no test on such magnets, and in our tests on four magnetic dioxides of actinides HSE06 missed the measured gap by 0.3 eV on average.", "Coordinates of k are in the reciprocal axes of the conventional cell.", "The remaining notes are on the crystal's structure and ground state.", "Few compounds of Pa have been made, so a missing competing phase is likelier than usual.", "A partly filled 5f shell has several states in r²SCAN, and a calculation can end in one that is up to 0.1 eV per atom above the lowest, with another gap and another ranking of the magnetic orders.", "r²SCAN puts the filled 5f levels of protactinium too high and the empty ones too low, so the real gap may be much wider than r²SCAN's.", "With spin–orbit coupling a gap in r²SCAN+rVV10 is usually too narrow, so it needn't be nearer the real one than the gap without.", "r²SCAN+rVV10 can choose the wrong magnetic order, or give one to a crystal that really has none."], "caution": "Some of these results are doubtful; see the notes after them.", "values": {"refractive_index_at_long_wavelengths": 2.17, "electronic_permittivity": 4.7, "refractive_index_at_589_nm": 2.26, "refractive_index_at_589_nm_by_polarisation": {"along b": 2.25, "nearly perpendicular to the bc plane": 2.25, "at 8° from c": 2.29}, "birefringence_at_long_wavelengths": 0.029, "birefringence_at_589_nm": 0.04, "abbe_number": null, "onset_of_direct_absorption_at_1_per_μm_eV": 3.37, "onset_above_band_gap_eV": 1.06, "onset_of_direct_absorption_at_10_per_μm_eV": 4.29, "direct_absorption_at_589_nm_per_μm": 0, "efficiency_of_an_ideal_solar_cell_0.5_μm_thick_by_direct_absorption_percent": 6.9}, "structure": {"cell": {"a": 7.485, "b": 12.947, "c": 7.403, "beta": 109.6}, "sites": [["Na", "4g", 0, 0.1652, 0], ["Sr", "2c", 0, 0, 0.5], ["Sr", "4h", 0, 0.3289, 0.5], ["Pa", "2b", 0, 0.5, 0], ["Se", "4i", 0.2631, 0, 0.2371], ["Se", "8j", 0.2381, 0.3408, 0.237]], "relaxed_in": "r²SCAN+rVV10", "starting_structure": "a calculated one from the Alexandria database"}, "ground_state": {"method": "r²SCAN+rVV10", "program": "dft", "energy_above_hull_meV_per_atom": 19, "magnetic_order": "ferromagnetic", "kind_of_order_is_decided_in_this_method": false}, "notes_on_the_results": {"notes": ["Every transition is moved up by 1.34 eV, which makes the least direct gap 2.32 eV, as in HSE06. That is also its band gap.", "The transition across r²SCAN+rVV10's least direct gap, at the zone-boundary point k = (0, 1, 0), is weak: its Kane energy 2|p|²/m is 0.02 eV, as a mean over polarisations. The first transition at that point whose mean Kane energy is 1 eV or more lies 2.23 eV higher.", "Direct absorption that is under 1 per μm, but can still matter in a thick piece, begins at the least direct gap of 2.32 eV.", "Some polarisation reaches 1 per μm at 2.36 eV, but from 2.45 to 2.97 eV none does, and only at 4.22 eV do they all. The first polarisation lies at 13° from c and the last nearly perpendicular to the ab plane, 36° apart. In between, the strongest absorption falls back to 0.00 per μm, at 4.04 eV.", "Up to 9 eV, the mean ε₂, smoothed by 0.1 eV, has a peak of 5.9 at 5.2 eV.", "The mean index rises by 0.0620 from 656 to 486 nm, for an Abbe number of 20.4, which doesn't count, since the crystal absorbs at or near those wavelengths.", "Sunlight (AM1.5G) offers 8.7 mA/cm² above the band gap of 2.32 eV, of which a film 500 nm thick on a mirror, with no reflection at its front, absorbs 3.7. With only the radiative loss of a perfect absorber with that gap, a film's efficiency would be 6.9%. That is as uncertain as the absorption near the edge.", "The shift exceeds the gap that it corrects, so the strength of the absorption near the edge is uncertain. Where that absorption is strong, the index is uncertain too, even at long wavelengths. In a magnet one shift for all transitions is crude, and those within an ion's own shell, which colour many such crystals, are missing. With Pa, spin–orbit coupling could lower the edge by anything from almost nothing to about 1.2 eV, and no value from this spectrum is corrected for that. If p, d or f levels of Pa form a band edge, spin–orbit coupling mixes them, which can brighten a weak or forbidden transition, though not one that parity forbids, and can shrink the spread between polarisations. r²SCAN+rVV10 misplaces the f levels of Pa, so the transitions from or to them are unreliable.", "A weaker band lies below the main absorption, and the onset at 1 per μm may be either's.", "The remaining notes are on the crystal's structure and ground state.", "The ground state's moments on protactinium are the spins alone, without the orbital moments that spin–orbit coupling brings. The real moments on protactinium, and their order, may be quite different, or they may vanish.", "The magnetic order is undecided, since the lowest states are too close to rank with confidence. The spins lie 7.4 Å or more apart and hardly couple, so they would be paramagnetic at all but the lowest temperatures.", "The gap depends on the order: in r²SCAN+rVV10 and on the same k-points, another state, with opposed spins and no net moment, has a gap that is 0.07 eV wider."]}, "run_times": {"this_property": ["HSE06 single point with band energies, 2 runs (12 atoms, 3×3×3 k-mesh, bands at 7 k-points, spin-polarised): 4.2 to 4.5 min each on 16 vCPUs (Intel Xeon).", "PBEsol+U single point, 2 runs (12 atoms, 8 k-points, spin-polarised): 14 to 91 s each on 4 vCPUs (Intel Xeon).", "PBEsol+U search for the lowest filling of the orbitals (12 atoms, 8 k-points, spin-polarised, light settings): 1.8 min on 4 vCPUs (Intel Xeon).", "r²SCAN+rVV10 single point with independent-particle optics, 2 runs (12 atoms, 180 k-points, spin-polarised): 92 s (1 k-point for the optics, 46 empty bands) and 13 min (88 empty bands, k·p interpolation between the k-points) on 16 vCPUs (Intel Xeon).", "Together these used 6.3 vCPU-hours."]}}